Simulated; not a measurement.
{"formula": "TlTiSbO4", "space_group": "P2_1/m", "property": "band gap", "method": {"name": "HSE06, without phonons or spin–orbit coupling, but for the values that name the coupling", "program": "dft"}, "notes": ["HSE06's band edges were sought on its k-mesh, at points where the ground state's bands lie at or near their edges, and where its own levels pointed to a narrower gap. So a place that symmetry doesn't fix is usually taken from those bands, and is only rough.", "The change that spin–orbit coupling makes to the gap is from HSE06 made self-consistent with it.", "Coordinates of k are in the reciprocal axes of the conventional cell."], "caution": "The crystal's structure or ground state is in some doubt; see the notes after the results.", "values": {"band_gap_eV": 4.16, "gap_type": "indirect", "valence_top_at": "near k = (0, 0.48, 0)", "conduction_bottom_at": "near k = (0.5, 0.44, 0)", "least_direct_gap_eV": 4.23, "least_direct_gap_at": "near k = (0.13, 0.36, −0.01)", "band_gap_with_spin_orbit_eV": 4.0, "least_direct_gap_with_spin_orbit_eV": 4.14}, "structure": {"cell": {"a": 6.206, "b": 5.961, "c": 7.091, "beta": 110.9}, "sites": [["Tl", "2e", 0.1814, 0.25, 0.4861], ["Ti", "2e", 0.5827, 0.25, 0.2614], ["Sb", "2e", 0.8172, 0.25, 0.8594], ["O", "2e", 0.8018, 0.25, 0.1474], ["O", "2e", 0.7559, 0.25, 0.5237], ["O", "4f", 0.4075, 0.5045, 0.2095]], "relaxed_in": "r²SCAN+rVV10", "starting_structure": "a calculated one from the Alexandria database"}, "ground_state": {"method": "r²SCAN+rVV10", "program": "dft", "energy_above_hull_meV_per_atom": 84, "band_gap_eV": 3.44, "band_gap_with_spin_orbit_eV": 3.28, "magnetic_order": "none"}, "notes_on_the_results": {"notes": ["The remaining notes are on the crystal's structure and ground state.", "The crystal's relaxation moved far from the starting structure.", "The crystal's strongest bonds, judged by their lengths, formed layers before its relaxation, and now form a three-dimensional network."], "on_the_method": {"known_error": "In our tests on 35 oxides of early transition metals to which it gave over 4 eV, HSE06's gap was always wider than the measured one, mostly an edge of absorption, by 1.0 eV on average."}}, "run_times": {"this_property": ["HSE06 single point with band energies, 2 runs (14 atoms): 16 s (20 k-points, bands at 5 k-points) and 18 s (24 k-points, bands at 10 k-points) on 16 vCPUs (Intel Xeon).", "HSE06+SOC single point with band energies (14 atoms, 20 k-points, bands at 5 k-points): 2.8 min on 16 vCPUs (Intel Xeon).", "Together these used 54 vCPU-minutes."]}}